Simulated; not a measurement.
{"formula": "Se2O2F2", "space_group": "C2", "property": "band gap", "method": {"name": "HSE06, without phonons or spin–orbit coupling, but for the values that name the coupling", "program": "dft", "known_error": "In our tests on 150 semiconductors to which it gave 1 to 4 eV, HSE06 missed the measured gap by 0.3 eV on average, and was up to about 1 eV too narrow in ionic ones."}, "notes": ["Coordinates of k are in the reciprocal axes of the conventional cell."], "values": {"band_gap_eV": 2.3, "gap_type": "direct", "valence_top_at": "zone-boundary point k = (1, 0, −0.5)", "conduction_bottom_at": "zone-boundary point k = (1, 0, −0.5)", "least_direct_gap_eV": 2.3, "band_gap_with_spin_orbit_eV": 2.29}, "structure": {"cell": {"a": 7.662, "b": 4.371, "c": 6.544, "beta": 121.02}, "sites": [["Se", "4c", 0.1921, 0, 0.1719], ["O", "4c", 0.2331, 0.3478, 0.1058], ["F", "4c", 0.1096, 0.1377, 0.3673]], "relaxed_in": "r²SCAN+rVV10", "starting_structure": "a calculated one from the Alexandria database"}, "ground_state": {"method": "r²SCAN+rVV10", "program": "dft", "energy_above_hull_meV_per_atom": 122, "band_gap_eV": 1.65, "magnetic_order": "none"}, "notes_on_the_results": {"notes": ["The gap with spin–orbit coupling is HSE06's, less the 0.01 eV that the coupling takes from the gap in r²SCAN on this structure."]}, "run_times": {"this_property": ["HSE06 single point (6 atoms, 96 k-points): 9 s on 16 vCPUs (Intel Xeon).", "r²SCAN single point, 2 runs (6 atoms): 7 s (96 k-points) and 14 s (450 k-points) on 4 vCPUs (AMD EPYC).", "r²SCAN single point with band energies, 2 runs (6 atoms, 96 k-points): 7 s (bands at 5 k-points) and 15 s (bands at 165 k-points) on 4 vCPUs (AMD EPYC).", "r²SCAN+SOC single point with band energies (6 atoms, 96 k-points, with a search for the band edges over many further k-points): 15 s on 16 vCPUs (AMD EPYC).", "Together these used 9.3 vCPU-minutes.", "Of these, the runs added for a study of the band edges with spin–orbit coupling (methods run: r²SCAN, r²SCAN+SOC) used 6.9 vCPU-minutes.", "A calculation may also rest on runs that weren't added for it."]}}